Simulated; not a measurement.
{"formula": "BiInS3", "space_group": "Pnma", "property": "point defect", "of": {"defect": "In on Bi's site"}, "method": {"name": "HSE06 supercell at one k-point, with the atoms held where r²SCAN+rVV10 left them after a search in PBEsol, and corrected for its size", "program": "VASP 6.6.1, with our DFT code for the band gap and the permittivities, and pydefect 0.10.1 for the correction", "known_error": "This sort of defect wasn't checked systematically, but donors' levels deeper than 0.1 eV were 0.3 eV from measured ones on average, and anion vacancies' 0.5 eV."}, "notes": ["Charges from +2 to −2 were calculated, in a supercell of 60 atoms whose images lie 10.1 Å apart. There, at one mean-value k-point, away from Γ, VASP relaxed 13 defect structures with PBEsol, and then, with r²SCAN+rVV10, the best at each charge that the defect held. A relaxation stops, often at its first step in the second functional, once it is predicted to gain under 4 meV more in the first or 8 meV in the second, and that gain is counted. One that runs out of steps may have up to 50 meV left. The size correction (after Kumagai and Oba) uses a static permittivity of 18 to 35 by axis.", "This In has no valence electron left to give once the defect's charge is 0, so at +2 the further holes are on the host's atoms, some of which may have formed a new bond. Only the nearest neighbours are listed, so longer bonds may be left out.", "The remaining notes are on the crystal's structure and ground state.", "Without spin–orbit coupling, the gap in r²SCAN+rVV10 of a compound of Pb, Bi or Po can be far wider than the real one, as it is in PbTe and Bi₂Te₃.", "With spin–orbit coupling a gap in r²SCAN+rVV10 is usually too narrow, so it needn't be nearer the real one than the gap without."], "caution": "Some of these results are doubtful; see the notes after them.", "values": {"host_band_gap_eV": 2.17, "stable_charges": [2, 0, -2], "further_charges_may_be_stable": true, "transition_levels": [{"charges": "+2/0", "above_valence_band_eV": 0.23, "below_conduction_band_eV": 1.94}, {"charges": "0/-2", "above_valence_band_eV": 2.16, "below_conduction_band_eV": 0.01}]}, "structure": {"cell": {"a": 9.333, "b": 3.903, "c": 13.11}, "sites": [["Bi", "4c", 0.0166, 0.25, 0.155], ["In", "4c", 0.1571, 0.25, 0.5428], ["S", "4c", 0.1605, 0.25, 0.9776], ["S", "4c", 0.3053, 0.25, 0.7095], ["S", "4c", 0.4965, 0.25, 0.1153]], "relaxed_in": "r²SCAN+rVV10", "starting_structure": "a calculated one from the Alexandria database"}, "ground_state": {"method": "r²SCAN+rVV10", "program": "our DFT code", "energy_above_hull_meV_per_atom": 0, "magnetic_order": "none"}, "notes_on_the_results": {"notes": ["VASP then ran HSE06 on six of the defect's structures and on the perfect cell, with the atoms held. Those are the states that were stable in r²SCAN or might become so, and the hybrid hasn't tested any other charge. The valence-band top is the perfect cell's highest level, moved by r²SCAN's step from its k-point to the true top, and the gap of 2.2 eV is HSE06's by our DFT code. These values leave out spin–orbit coupling, which narrows the ground state's gap by 0.32 eV.", "As the Fermi level rises through the gap, the defect's charge goes from +2 to 0, then −2. (+2/0) lies 0.23 eV above the valence-band top and 1.94 eV below the conduction-band bottom. It takes more than one electron at once, but there the charge +1 lies 0.05 eV higher, so near that a negative U isn't shown. (0/−2) lies 2.16 eV above the valence-band top and 0.01 eV below the conduction-band bottom. It takes more than one electron at once, but there the charge −1 lies 0.02 eV higher, so near that a negative U isn't shown.", "Counting from the valence-band top, the study from r²SCAN+rVV10's energies, in the same gap, has (+2/0) at 0.09 eV; (0/−1) at 2.03 eV; (−1/−2) at 2.11 eV.", "At a charge of −2, it has 6 S at 2.89 to 3.14 Å, where Bi had 6 S at 2.66 to 3.09 Å. At a charge of 0, it has 5 S at 2.51 to 2.70 Å, where Bi had 6 S at 2.66 to 3.09 Å (of which 1 S is now 3.61 Å away), and lies 0.6 Å off the site. At a charge of +2, it has 5 S at 2.48 to 2.64 Å, where Bi had 6 S at 2.66 to 3.09 Å (of which 1 S is now 4.05 Å away), and lies 0.9 Å off the site, and 2 S atoms have moved 0.9 Å towards the defect's site.", "That near the valence-band top, and at so high a charge, (+2/0) may not lie in the gap at all, given the error of the correction for the cell's size. That near the conduction-band bottom, and at so high a charge, (0/−2) may not lie in the gap at all, given the error of the correction for the cell's size.", "The remaining notes are on the crystal's structure and ground state.", "Learned potentials relaxed some other structures of this formula and put them higher, and DFT didn't calculate them, so one may still be lower."]}, "run_times": {"this_property": ["Our DFT code, r²SCAN single point, 2 runs (20 atoms): 10 s (20 k-points) and 20 s (84 k-points) on 4 vCPUs (AMD EPYC).", "Our DFT code, r²SCAN single point with band energies, 2 runs (20 atoms, 20 k-points): 10 s (bands at 32 k-points) and 13 s (bands at 67 k-points) on 16 vCPUs (AMD EPYC).", "Our DFT code, r²SCAN single point with band energies, 3 runs (20 atoms): from 15 s (20 k-points, bands at 10 k-points) to 16 s (20 k-points, bands at 17 k-points) on 4 vCPUs (AMD EPYC), summing to 46 s.", "Our DFT code, HSE06 single point with band energies (20 atoms, 24 k-points, bands at 3 k-points): 90 s on 32 vCPUs (AMD EPYC).", "Our DFT code, r²SCAN DFPT Γ-point phonons, permittivity and Born charges with their ground state (20 atoms, 36 k-points, further k-points of its own for the field's response): 70 s on 16 vCPUs (AMD EPYC).", "pydefect, finite-size charge corrections, 23 runs: 2 to 3 s each on 4 vCPUs, summing to 49 s.", "Its runs, timed or not, include those on the perfect crystal, and the semilocal search for the defect's structures."]}}